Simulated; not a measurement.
{"formula": "MgZr(PO4)2·4H2O", "space_group": "P-1", "property": "refractive index and optical absorption", "method": {"name": "r²SCAN by independent particles, moved to HSE06's gap, without excitons, local fields, phonons or spin–orbit coupling", "program": "dft", "known_error": "In our tests on 54 crystals with direct gaps over 1.2 eV, it missed the refractive index measured below the gap by 3% on average, while Abbe numbers were about a quarter too high, and absorption near the edge was often only half the measured."}, "notes": ["The onsets share the error of HSE06's gap. In our tests on 19 crystals other than halides to which it gave over 6 eV, HSE06 missed the measured gap, mostly an edge of absorption, by 0.65 eV on average, and was usually too narrow.", "The remaining notes are on the crystal's structure and ground state.", "The gap in r²SCAN is typically 20 to 30% too narrow, by our tests."], "values": {"refractive_index_at_long_wavelengths": 1.6, "electronic_permittivity": 2.57, "refractive_index_at_589_nm": 1.62, "refractive_index_at_589_nm_by_polarisation": {"at 43° from c": 1.6, "at 13° from b": 1.62, "at 41° from a": 1.63}, "birefringence_at_long_wavelengths": 0.027, "birefringence_at_589_nm": 0.029, "abbe_number": 57, "onset_of_direct_absorption_at_1_per_μm_eV": 6.44, "onset_above_band_gap_eV": 0.1, "onset_of_direct_absorption_at_10_per_μm_eV": 6.68, "direct_absorption_at_589_nm_per_μm": 0, "efficiency_of_an_ideal_solar_cell_0.5_μm_thick_by_direct_absorption_percent": 0.0}, "measured": ["Measured on MgZr(PO4)2(H2O)4 (phase not stated): refractive index 1.635 (at 589 nm, greatest principal value).", "Measured on MgZr(PO4)2(H2O)4 (phase not stated): refractive index 1.622 (at 589 nm, middle principal value)."], "structure": {"cell": {"a": 5.259, "b": 9.394, "c": 9.626, "alpha": 97.14, "beta": 92.09, "gamma": 90.56}, "sites": [["Mg", "1a", 0, 0, 0], ["Mg", "1e", 0.5, 0.5, 0], ["Zr", "2i", 0.2436, 0.7529, 0.5096], ["H", "2i", 0.0549, 0.5904, 0.1256], ["H", "2i", 0.0874, 0.7702, 0.8332], ["H", "2i", 0.1778, 0.7405, 0.986], ["H", "2i", 0.2236, 0.1436, 0.8038], ["H", "2i", 0.3029, 0.6605, 0.2007], ["H", "2i", 0.3402, 0.2428, 0.0386], ["H", "2i", 0.4488, 0.3172, 0.1829], ["H", "2i", 0.4402, 0.0558, 0.8689], ["P", "2i", 0.2306, 0.0483, 0.3194], ["P", "2i", 0.2752, 0.4414, 0.6778], ["O", "2i", 0.0161, 0.1578, 0.3481], ["O", "2i", 0.0345, 0.3776, 0.599], ["O", "2i", 0.1604, 0.8138, 0.9223], ["O", "2i", 0.1626, 0.9092, 0.3803], ["O", "2i", 0.2263, 0.6286, 0.1078], ["O", "2i", 0.244, 0.449, 0.8358], ["O", "2i", 0.2636, 0.0145, 0.1622], ["O", "2i", 0.2769, 0.1054, 0.8886], ["O", "2i", 0.3284, 0.5934, 0.6393], ["O", "2i", 0.3557, 0.3347, 0.0981], ["O", "2i", 0.4779, 0.1149, 0.3897], ["O", "2i", 0.502, 0.3428, 0.6378]], "relaxed_in": "r²SCAN", "starting_structure": "a measured one from the Crystallography Open Database"}, "ground_state": {"method": "r²SCAN", "program": "dft", "energy_above_hull_meV_per_atom": 0, "magnetic_order": "none"}, "notes_on_the_results": {"notes": ["Every transition is moved up by 1.20 eV, which makes the least direct gap 6.35 eV, as in HSE06. That is also its band gap, to within 0.02 eV.", "The transition across r²SCAN's least direct gap, at Γ, is weak: its Kane energy 2|p|²/m is 0.11 eV, as a mean over polarisations. That is summed over the 2 transitions within about 0.03 eV of the lowest. The first transition at that point whose mean Kane energy is 1 eV or more lies 0.42 eV higher.", "Some polarisation reaches 1 per μm at 6.37 eV, and at 6.57 eV all of them do, a spread of 0.20 eV. The first polarisation lies at 30° from b and the last at 19° from c, 84° apart.", "Up to 13 eV, the mean ε₂, smoothed, has peaks of 2.6 at 7.1 eV, 1.2 at 8.9 eV and 2.3 at 12.3 eV."]}, "run_times": {"this_property": ["HSE06 single point with band energies (48 atoms, 12 k-points, bands at 6 k-points): 41 s on 16 vCPUs (AMD EPYC).", "r²SCAN single point with independent-particle optics, 2 runs (48 atoms, 36 k-points): 24 s (1 k-point for the optics, 88 empty bands) and 5.7 min (125 empty bands) on 16 vCPUs (AMD EPYC).", "Together these used 1.8 vCPU-hours."]}}